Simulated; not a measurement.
{"formula": "RbAgSnTe3", "space_group": "P2_1/m", "property": "electric field gradients and quadrupole couplings", "method": {"name": "r²SCAN+rVV10", "program": "dft", "known_error": "In our tests on 74 crystals, 83 quadrupole couplings of various elements lay typically 10% from the measured ones, and within 25% four times in five, though small ones can be far off."}, "notes": ["The gradients are for atoms at rest. Vzz is the tensor's principal value of largest size. A coupling is the size of eQVzz/h, for the isotope's tabulated quadrupole moment Q (Stone, IAEA, INDC(NDS)-0833, 2021). A site's number counts its element's sites in the structure's order.", "Spin–orbit coupling is left out, which can move the gradients at and beside Sn and Te. In our tests it moved some heavy elements' by next to nothing, and Bi's in Bi₂Se₃ by over half.", "The remaining notes are on the crystal's structure and ground state.", "r²SCAN+rVV10 puts Cu's and Ag's filled d levels too high, so such a compound's gap is typically 0.6 to 1.1 eV too narrow, and can close."], "caution": "Some of these results are doubtful; see the notes after them.", "values": {"sites": {"Rb": {"Vzz_1e21_V_per_m2": -1.95, "asymmetry": 0.4, "Vzz_axis": "towards a neighbouring Ag", "isotope": "87Rb", "quadrupole_coupling_size_MHz": 6.31, "highest_NQR_line_MHz": 3.24}, "Ag": {"Vzz_1e21_V_per_m2": 1.23, "asymmetry": 0.04}, "Sn": {"Vzz_1e21_V_per_m2": -5.62, "asymmetry": 0.02}, "Te1": {"Vzz_1e21_V_per_m2": -22.3, "asymmetry": 0.96}, "Te2": {"Vzz_1e21_V_per_m2": 18.3, "asymmetry": 0.9}, "Te3": {"Vzz_1e21_V_per_m2": 22.2, "asymmetry": 0.28}}}, "structure": {"cell": {"a": 9.584, "b": 4.386, "c": 10.186, "beta": 107.97}, "sites": [["Rb", "2e", 0.2059, 0.25, 0.2641], ["Ag", "2e", 0.0609, 0.25, 0.5843], ["Sn", "2e", 0.6732, 0.25, 0.1379], ["Te", "2e", 0.1213, 0.25, 0.8758], ["Te", "2e", 0.5392, 0.25, 0.8419], ["Te", "2e", 0.7572, 0.25, 0.439]], "relaxed_in": "r²SCAN+rVV10", "starting_structure": "a calculated one from the Alexandria database"}, "ground_state": {"method": "r²SCAN+rVV10", "program": "dft", "energy_above_hull_meV_per_atom": 48, "magnetic_order": "none"}, "notes_on_the_results": {"notes": ["At Ag, Sn, Te1, Te2 and Te3, a coarser mesh of k-points may change the gradient by up to a quarter, or by 0.04 × 10²¹ V/m² where it is small.", "Where the asymmetry is near 1, Vzz's sign and axis say little."]}, "run_times": {"this_property": ["r²SCAN+rVV10 single point with electric field gradients, 2 runs (12 atoms): 28 s (240 k-points) and 31 s (480 k-points) on 16 vCPUs (Intel Xeon)."]}}